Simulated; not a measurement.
{"material": "Ga(010) on SiC(11−20) (4H structure)", "family": "metal films on covalent crystals", "design": {"metal": "Ga(010)", "substrate": "4H-SiC(11-20)"}, "interface": "Ga(010) on SiC(11−20) (4H structure)", "metal_structure": "α-gallium", "model": "A clean film on a clean face, at 0 K. It is strained to a common cell with at least six of its atoms to a layer, and never to a smaller one or a multiple of that, even where the two lattices match, so it usually meets the face at many different sites. The work of adhesion is the work to part them, or twice the metal's surface energy if that is less. The contact angle follows from it by the Young–Dupré equation.", "method": "r²SCAN+rVV10 with PAW at 450 eV, in the DFT code. The learned potential PET-MAD searched for the face's reconstruction and the film's placing, and DFT relaxed the lowest that it found, with the ceramic's lower half held and the film's outer layers rigid. There is no dipole correction. Each material's crystal and surface energy, and an insulator's band edges, were calculated once beforehand, and aren't among this design's timed runs.", "check_against_measurements": {"summary": "This method failed its check. The work of adhesion was compared with published wetting, mostly read at second hand. Nearly all is of liquid drops, whose works were divided by 0.78, the median ratio of the liquids' measured tensions to the calculated surface energies. On 27 pairs, changes were 0.65 J/m² off, where 0.45 was allowed and predicting none gives 0.61, and the values were 0.7 J/m² too high on average, perhaps because the measured faces were oxidised. Changes of metal on one crystal were 0.44 off, against 0.70, and changes of crystal 0.92, against 0.36. The angle was not scored, and the height and the barrier are unchecked. Only six of the listed crystals were compared, and no film of Sb, Bi or a compound.", "properties": {}}, "known_limit": "The work to part is the strained film's, while the metal's surface energy is the unstrained one. The contact angle, the cap on the work of adhesion and any interface energy therefore mix the two, and may be biased where the strain changes the film's area by over 5%, as it does in this cell. The size of that bias wasn't calculated.", "caution": "Some of these results are doubtful; see the notes after them.", "work_of_adhesion_J_per_m2": 2.37, "work_to_part_J_per_m2": 2.37, "work_to_part_before_sides_relax_J_per_m2": 3.46, "work_to_part_by_PET_MAD_J_per_m2": 2.06, "given_back_as_sides_relax_J_per_m2": {"film": 0.41, "ceramic": 0.68}, "contact_angle_degrees": 37, "metal_surface_energy_J_per_m2": 1.32, "ceramic_surface_energy_mean_of_both_faces_J_per_m2": 3.26, "first_layer_above_highest_ceramic_atom_angstrom": 1.71, "first_layer_to_nearest_ceramic_atom": {"Ga–Si": {"least_angstrom": 2.43, "mean_angstrom": 2.7, "film_atoms": 10, "film_atoms_near_the_least": 6, "near_means_within_angstrom": 0.35}, "Ga–C": {"least_angstrom": 2.02, "mean_angstrom": 2.32, "film_atoms": 10, "film_atoms_near_the_least": 8, "near_means_within_angstrom": 0.35}}, "in_the_top_angstrom_of_a_cell_of_the_bare_face": "4 C and 4 Si", "area_angstrom2": 107.2, "film_principal_strains": [0.0623, 0.0077], "angle_as_laid_between_film_shortest_in_plane_bond_and_face_shortest_repeat_degrees": 28.6, "k_mesh": [3, 3, 1], "electron_barrier_with_HSE06_edges_eV": 1.67, "ceramic_HSE06_gap_on_its_mesh_eV": 3.14, "barrier_range_over_the_middle_atoms_eV": 0.25, "barrier_definition": "The bulk's HSE06 conduction edge, lined up on the electrostatic potential at the slab's middle atoms, less the slab's r²SCAN+rVV10 Fermi level. The range is the span of those atoms' line-ups. That span is between single sites of a thin, relaxed slab, and isn't the mean's error. In 173 test designs the innermost atoms alone moved the mean by at most about 0.25 eV.", "bulk_HSE06_and_r2SCAN_edges_seconds_on_16_CPUs": 20, "crystals": ["SiC is indexed in P63mc, with a = 3.075 Å, c = 10.067 Å, as DFT relaxed it. It started from the Materials Project's entry mp-11714, which PET-MAD relaxed first.", "Ga is indexed in Cmce, with a = 4.461 Å, b = 7.564 Å, c = 4.491 Å, as DFT relaxed it."], "structure_relaxed_by_PET_MAD": {"cell_angstrom": [[0.0, 10.067, 0.0], [-10.651, 0.0, 0.0], [0.0, 0.0, 29.777]], "elements": ["Si", "Si", "Si", "Si", "Si", "Si", "Si", "Si", "C", "C", "C", "C", "C", "C", "C", "C", "Si", "Si", "Si", "Si", "Si", "Si", "Si", "Si", "C", "C", "C", "C", "C", "C", "C", "C", "Si", "Si", "Si", "Si", "Si", "Si", "Si", "Si", "C", "C", "C", "C", "C", "C", "C", "C", "Si", "Si", "Si", "Si", "Si", "Si", "C", "C", "C", "C", "C", "C", "Si", "Si", "C", "C", "Si", "Si", "Si", "Si", "Si", "Si", "Si", "Si", "C", "C", "C", "C", "C", "C", "C", "C", "Si", "Si", "Si", "Si", "C", "C", "C", "C", "Si", "Si", "Si", "Si", "C", "C", "C", "C", "Ga", "Ga", "Ga", "Ga", "Ga", "Ga", "Ga", "Ga", "Ga", "Ga", "Ga", "Ga", "Ga", "Ga", "Ga", "Ga", "Ga", "Ga", "Ga", "Ga", "Ga", "Ga", "Ga", "Ga", "Ga", "Ga", "Ga", "Ga", "Ga", "Ga", "Ga", "Ga", "Ga", "Ga", "Ga", "Ga", "Ga", "Ga", "Ga", "Ga", "Ga", "Ga", "Ga", "Ga", "Ga", "Ga", "Ga", "Ga", "Ga", "Ga", "Ga", "Ga", "Ga", "Ga", "Ga", "Ga", "Ga", "Ga", "Ga", "Ga"], "positions_angstrom": [[-2.83, 9.962, 5.727], [-8.155, 9.962, 5.727], [-2.493, 4.929, 5.728], [-7.819, 4.929, 5.728], [-1.075, 7.463, 5.771], [-6.4, 7.463, 5.771], [-4.248, 2.43, 5.772], [-9.574, 2.43, 5.772], [-2.655, 8.221, 5.5], [-7.981, 8.221, 5.5], [-2.668, 3.188, 5.5], [-7.993, 3.188, 5.5], [-0.918, 5.729, 5.589], [-6.244, 5.729, 5.589], [-4.405, 0.696, 5.589], [-9.731, 0.696, 5.589], [-5.33, 0.018, 7.027], [-0.004, 0.018, 7.027], [-5.32, 5.052, 7.027], [-10.645, 5.052, 7.027], [-3.543, 7.565, 6.996], [-8.868, 7.565, 6.996], [-1.781, 2.532, 6.996], [-7.107, 2.532, 6.996], [-5.304, 8.208, 7.049], [-10.629, 8.208, 7.049], [-5.346, 3.175, 7.049], [-0.02, 3.175, 7.049], [-3.564, 5.681, 7.034], [-8.89, 5.681, 7.034], [-1.76, 0.648, 7.034], [-7.086, 0.648, 7.034], [-2.663, -0.0, 8.603], [-7.988, -0.0, 8.603], [-2.663, 5.033, 8.603], [-7.988, 5.033, 8.603], [-0.888, 7.549, 8.603], [-6.213, 7.549, 8.603], [-4.438, 2.516, 8.603], [-9.764, 2.516, 8.603], [-2.663, 8.18, 8.603], [-7.988, 8.18, 8.603], [-2.663, 3.146, 8.603], [-7.988, 3.146, 8.603], [-0.888, 5.656, 8.603], [-6.213, 5.656, 8.603], [-4.438, 0.623, 8.603], [-9.764, 0.623, 8.603], [-5.33, -0.006, 10.134], [0.008, 0.003, 10.135], [-5.344, 5.041, 10.166], [0.008, 5.028, 10.13], [-3.561, 7.544, 10.127], [-8.857, 7.536, 10.14], [-5.333, 8.169, 10.174], [0.022, 8.183, 10.113], [-5.328, 3.153, 10.146], [-0.006, 3.145, 10.134], [-3.569, 5.656, 10.117], [-8.864, 5.648, 10.164], [-1.778, 2.513, 10.143], [-7.101, 2.524, 10.143], [-1.768, 0.624, 10.125], [-7.099, 0.628, 10.13], [-2.662, 0.008, 11.666], [-7.981, -0.015, 11.668], [-2.676, 5.027, 11.645], [-8.0, 5.047, 11.767], [-0.883, 7.545, 11.625], [-6.179, 7.541, 11.78], [-4.454, 2.51, 11.701], [-9.766, 2.526, 11.678], [-2.64, 8.189, 11.643], [-7.965, 8.17, 11.686], [-2.669, 3.151, 11.7], [-8.001, 3.153, 11.683], [-0.914, 5.66, 11.631], [-6.21, 5.646, 11.774], [-4.427, 0.627, 11.652], [-9.744, 0.636, 11.681], [-5.315, 10.081, 13.175], [-0.044, 10.05, 13.164], [-5.279, 4.946, 13.302], [-10.721, 5.052, 13.189], [-5.18, 8.234, 13.319], [-10.696, 8.203, 13.121], [-5.393, 3.065, 13.234], [0.048, 3.175, 13.232], [-3.48, 7.492, 13.148], [-8.949, 7.611, 13.194], [-1.708, 2.528, 13.22], [-7.153, 2.426, 13.208], [-3.554, 5.65, 13.147], [-8.983, 5.747, 13.261], [-1.751, 0.673, 13.128], [-7.097, 0.544, 13.203], [-6.081, 15.41, 15.562], [-7.91, 9.383, 14.716], [-11.855, 7.793, 14.751], [-9.165, 12.876, 14.675], [-13.076, 10.466, 15.012], [-5.481, 7.911, 15.32], [-4.736, 11.904, 14.79], [-10.336, 10.087, 15.614], [-8.585, 15.47, 15.226], [-12.831, 15.452, 14.662], [-4.97, 13.514, 16.74], [-10.099, 7.554, 16.628], [-14.347, 6.136, 16.633], [-11.507, 11.934, 16.89], [-5.976, 10.347, 16.595], [-7.538, 7.23, 16.746], [-8.417, 11.38, 16.652], [-14.163, 8.928, 16.757], [-9.941, 14.06, 16.907], [-2.599, 13.133, 15.584], [-6.642, 7.03, 19.071], [-8.772, 11.057, 19.071], [-13.033, 9.043, 19.071], [-10.902, 15.083, 19.071], [-4.512, 13.07, 19.071], [-4.171, 15.748, 19.071], [-6.301, 9.708, 19.071], [-10.562, 7.694, 19.071], [-8.432, 13.734, 19.071], [-12.692, 11.721, 19.071], [-8.772, 6.023, 20.495], [-10.902, 10.05, 20.495], [-4.512, 8.037, 20.495], [-13.033, 14.077, 20.495], [-6.642, 12.063, 20.495], [-6.301, 14.741, 20.495], [-8.432, 8.701, 20.495], [-12.692, 6.688, 20.495], [-10.562, 12.728, 20.495], [-4.171, 10.714, 20.495], [-5.577, 15.083, 22.852], [-7.707, 9.043, 22.852], [-11.968, 7.03, 22.852], [-9.837, 13.07, 22.852], [-14.098, 11.057, 22.852], [-5.236, 7.694, 22.852], [-7.366, 11.721, 22.852], [-11.627, 9.708, 22.852], [-9.497, 15.748, 22.852], [-13.757, 13.734, 22.852], [-7.707, 14.077, 24.277], [-9.837, 8.037, 24.277], [-14.098, 6.023, 24.277], [-11.968, 12.063, 24.277], [-5.577, 10.05, 24.277], [-7.366, 6.688, 24.277], [-9.497, 10.714, 24.277], [-13.757, 8.701, 24.277], [-11.627, 14.741, 24.277], [-5.236, 12.728, 24.277]]}, "structure_relaxed_by_DFT": {"cell_angstrom": [[0.0, 10.067, 0.0], [-10.651, 0.0, 0.0], [0.0, 0.0, 29.777]], "elements": ["Si", "Si", "Si", "Si", "Si", "Si", "Si", "Si", "C", "C", "C", "C", "C", "C", "C", "C", "Si", "Si", "Si", "Si", "Si", "Si", "Si", "Si", "C", "C", "C", "C", "C", "C", "C", "C", "Si", "Si", "Si", "Si", "Si", "Si", "Si", "Si", "C", "C", "C", "C", "C", "C", "C", "C", "Si", "Si", "Si", "Si", "Si", "Si", "C", "C", "C", "C", "C", "C", "Si", "Si", "C", "C", "Si", "Si", "Si", "Si", "Si", "Si", "Si", "Si", "C", "C", "C", "C", "C", "C", "C", "C", "Si", "Si", "Si", "Si", "C", "C", "C", "C", "Si", "Si", "Si", "Si", "C", "C", "C", "C", "Ga", "Ga", "Ga", "Ga", "Ga", "Ga", "Ga", "Ga", "Ga", "Ga", "Ga", "Ga", "Ga", "Ga", "Ga", "Ga", "Ga", "Ga", "Ga", "Ga", "Ga", "Ga", "Ga", "Ga", "Ga", "Ga", "Ga", "Ga", "Ga", "Ga", "Ga", "Ga", "Ga", "Ga", "Ga", "Ga", "Ga", "Ga", "Ga", "Ga", "Ga", "Ga", "Ga", "Ga", "Ga", "Ga", "Ga", "Ga", "Ga", "Ga", "Ga", "Ga", "Ga", "Ga", "Ga", "Ga", "Ga", "Ga", "Ga", "Ga"], "positions_angstrom": [[-2.83, 9.962, 5.727], [-8.155, 9.962, 5.727], [-2.493, 4.929, 5.728], [-7.819, 4.929, 5.728], [-1.075, 7.463, 5.771], [-6.4, 7.463, 5.771], [-4.248, 2.43, 5.772], [-9.574, 2.43, 5.772], [-2.655, 8.221, 5.5], [-7.981, 8.221, 5.5], [-2.668, 3.188, 5.5], [-7.993, 3.188, 5.5], [-0.918, 5.729, 5.589], [-6.244, 5.729, 5.589], [-4.405, 0.696, 5.589], [-9.731, 0.696, 5.589], [-5.33, 0.018, 7.027], [-0.004, 0.018, 7.027], [-5.32, 5.052, 7.027], [-10.645, 5.052, 7.027], [-3.543, 7.565, 6.996], [-8.868, 7.565, 6.996], [-1.781, 2.532, 6.996], [-7.107, 2.532, 6.996], [-5.304, 8.208, 7.049], [-10.629, 8.208, 7.049], [-5.346, 3.175, 7.049], [-0.02, 3.175, 7.049], [-3.564, 5.681, 7.034], [-8.89, 5.681, 7.034], [-1.76, 0.648, 7.034], [-7.086, 0.648, 7.034], [-2.663, -0.0, 8.603], [-7.988, -0.0, 8.603], [-2.663, 5.033, 8.603], [-7.988, 5.033, 8.603], [-0.888, 7.549, 8.603], [-6.213, 7.549, 8.603], [-4.438, 2.516, 8.603], [-9.764, 2.516, 8.603], [-2.663, 8.18, 8.603], [-7.988, 8.18, 8.603], [-2.663, 3.146, 8.603], [-7.988, 3.146, 8.603], [-0.888, 5.656, 8.603], [-6.213, 5.656, 8.603], [-4.438, 0.623, 8.603], [-9.764, 0.623, 8.603], [-5.327, -0.003, 10.13], [0.012, 0.005, 10.136], [-5.348, 5.043, 10.163], [0.003, 5.034, 10.127], [-3.559, 7.55, 10.124], [-8.855, 7.541, 10.138], [-5.33, 8.174, 10.168], [0.026, 8.187, 10.112], [-5.333, 3.158, 10.141], [-0.014, 3.15, 10.127], [-3.574, 5.663, 10.113], [-8.869, 5.652, 10.159], [-1.784, 2.517, 10.138], [-7.104, 2.528, 10.136], [-1.763, 0.628, 10.121], [-7.095, 0.633, 10.124], [-2.66, 0.01, 11.656], [-7.978, -0.014, 11.66], [-2.678, 5.03, 11.637], [-8.005, 5.047, 11.755], [-0.882, 7.552, 11.622], [-6.184, 7.546, 11.767], [-4.462, 2.511, 11.689], [-9.765, 2.529, 11.658], [-2.636, 8.194, 11.637], [-7.965, 8.174, 11.682], [-2.681, 3.157, 11.692], [-8.006, 3.156, 11.671], [-0.917, 5.668, 11.621], [-6.216, 5.651, 11.765], [-4.42, 0.634, 11.637], [-9.74, 0.64, 11.675], [-5.297, 10.095, 13.165], [-0.041, 10.057, 13.166], [-5.281, 4.947, 13.281], [-10.726, 5.054, 13.176], [-5.178, 8.24, 13.298], [-10.695, 8.206, 13.125], [-5.406, 3.069, 13.229], [0.032, 3.18, 13.197], [-3.484, 7.487, 13.133], [-8.94, 7.621, 13.211], [-1.72, 2.528, 13.2], [-7.168, 2.423, 13.197], [-3.554, 5.648, 13.14], [-8.978, 5.739, 13.26], [-1.756, 0.669, 13.127], [-7.082, 0.548, 13.184], [-6.036, 15.434, 15.549], [-7.83, 9.36, 14.707], [-11.794, 7.704, 14.755], [-9.257, 12.792, 14.658], [-13.088, 10.395, 15.001], [-5.556, 7.892, 15.278], [-4.705, 11.938, 14.762], [-10.153, 10.288, 15.563], [-8.503, 15.344, 15.172], [-12.839, 15.436, 14.659], [-4.984, 13.526, 16.72], [-10.072, 7.838, 16.616], [-14.356, 6.147, 16.621], [-11.504, 11.935, 16.861], [-5.782, 10.262, 16.566], [-7.608, 7.159, 16.748], [-8.129, 11.419, 16.66], [-14.058, 8.795, 16.712], [-9.996, 14.082, 16.865], [-2.582, 13.129, 15.555], [-6.623, 7.024, 19.046], [-8.754, 11.051, 19.046], [-13.014, 9.038, 19.046], [-10.884, 15.078, 19.046], [-4.493, 13.064, 19.046], [-4.152, 15.742, 19.046], [-6.283, 9.702, 19.046], [-10.543, 7.689, 19.046], [-8.413, 13.729, 19.046], [-12.673, 11.715, 19.046], [-8.754, 6.018, 20.471], [-10.884, 10.044, 20.471], [-4.493, 8.031, 20.471], [-13.014, 14.071, 20.471], [-6.623, 12.058, 20.471], [-6.283, 14.735, 20.471], [-8.413, 8.695, 20.471], [-12.673, 6.682, 20.471], [-10.543, 12.722, 20.471], [-4.152, 10.709, 20.471], [-5.558, 15.078, 22.828], [-7.688, 9.038, 22.828], [-11.949, 7.024, 22.828], [-9.819, 13.064, 22.828], [-14.079, 11.051, 22.828], [-5.218, 7.689, 22.828], [-7.348, 11.715, 22.828], [-11.608, 9.702, 22.828], [-9.478, 15.742, 22.828], [-13.738, 13.729, 22.828], [-7.688, 14.071, 24.253], [-9.819, 8.031, 24.253], [-14.079, 6.018, 24.253], [-11.949, 12.058, 24.253], [-5.558, 10.044, 24.253], [-7.348, 6.682, 24.253], [-9.478, 10.709, 24.253], [-13.738, 8.695, 24.253], [-11.608, 14.735, 24.253], [-5.218, 12.722, 24.253]]}, "notes_on_the_results": {"warnings": ["The first layer's atoms have moved sideways against one another by 1.2 Å in rms, so that layer has turned or rearranged under the rest of the film, and the results are for that structure. In PET-MAD this placing takes 2.06 J/m² to part, against a median of 1.98 for all 16.", "Ga(010) is a costly face of α-Ga (1.32 J/m², against 0.75 for (100) by the same method), so it overstates how strongly gallium can hold."]}, "run_times": ["search of a film's placings with PET-MAD (156 atoms): 184 s on 16 vCPUs (AMD EPYC).", "r²SCAN+rVV10 relaxation of a slab, 6 runs (60 to 156 atoms): 46 to 976 s each on 16 vCPUs (AMD EPYC, Intel Xeon).", "r²SCAN+rVV10 levels of a slab (156 atoms): 73 s on 16 vCPUs (AMD EPYC)."]}